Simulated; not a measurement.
{"formula": "Ba2LaZrO6", "space_group": "C2/m", "property": "orbital make-up of the electronic states", "method": {"name": "r²SCAN, with Löwdin's projections of the states", "program": "our DFT code", "known_error": "In our tests on 61 crystals, our DFT code and VASP agreed within 0.05 eV on a centre and 1 point on a share nine times in ten, but another choice of orbitals often changes a share by 10 to 60% of itself, and typically moves a centre by 0.1 eV, or by 0.3 for an early metal's d and 0.7 for a metal's p."}, "notes": ["Our DFT code projects the states on free atoms' orbitals, made orthogonal by Löwdin's method, and our own script averages over energy, so counts and shares are approximate.", "A shell's centre is the mean energy of the middle 80% of its filled states, over all its element's atoms, and its marks are the means around their 10% and 90% points. Its count includes its share of the bonds, so a formally empty shell has one too.", "What a shell has below the lowest energy that is counted, as in the 2s bands of N, O and F, is left out, so its count can be short.", "Energies are from the Fermi level, and states are counted down to −12 eV, or −17 for Ba 5p. A shell may have gaps between its marks, so its centre is a mean and needn't be a level. Weight in a distant band can pull a mark far out, and the centre too.", "Densities of states are of both spins, and are converged to about 5%, except beside narrow peaks and in dips. Those at the Fermi level are averaged over about 0.1 eV, so beside a steep edge they take in its tail.", "The rest of the states lies in shells that aren't named, such as most elements' outer s, or in no orbital, as between the atoms. Most metals' empty p shells aren't projected on, so their neighbours' counts and shares take in part of that weight.", "The empty d shell of Ba is projected on for the shares, and not for the counts.", "The d shells of Ba and La are wide enough to take in part of the neighbours' states, so their weight in the filled states and at the Fermi level can be too high.", "The f shell of La is empty in the free atom, so its count is mixed in from other states, and its weight in the filled states and at the Fermi level depends much on the projection.", "These states are calculated without spin–orbit coupling, which would split Ba 5p.", "The remaining notes are on the crystal's structure and ground state.", "r²SCAN can give a metal moments that are too large, or that the real one lacks, and can choose the wrong order."], "caution": "The crystal's structure or ground state is in some doubt; see the notes after the results.", "structure": {"cell": {"a": 10.673, "b": 6.163, "c": 6.241, "beta": 124.95}, "sites": [["Ba", "4i", 0.2476, 0, 0.7375], ["La", "2a", 0, 0, 0], ["Zr", "2d", 0, 0.5, 0.5], ["O", "4i", 0.2671, 0, 0.1851], ["O", "8j", 0.0471, 0.2619, 0.3147]], "relaxed_in": "r²SCAN", "starting_structure": "a calculated one from the Alexandria database"}, "values": {"filled_shells": {"Ba 5p": {"electrons_per_atom": 5.9, "centre_eV": -10.6, "lower_mark_eV": -10.8, "upper_mark_eV": -10.1}, "La 5d": {"electrons_per_atom": 1.3, "centre_eV": -2.01, "lower_mark_eV": -4.8, "upper_mark_eV": -0.9}, "La 4f": {"electrons_per_atom": 0.3, "centre_eV": -1.03, "lower_mark_eV": -2.3, "upper_mark_eV": -0.2}, "Zr 4d": {"electrons_per_atom": 1.8, "centre_eV": -2.35, "lower_mark_eV": -3.0, "upper_mark_eV": -1.6}, "O 2p": {"electrons_per_atom": 5.0, "centre_eV": -1.34, "lower_mark_eV": -2.6, "upper_mark_eV": -0.3}}, "states_at_the_fermi_level_per_eV_per_atom": 0.66, "mean_states_per_eV_per_atom_in_ranges_from_the_fermi_level": {"−1.5 to 0 eV": 1.3, "−0.3 to 0 eV": 0.84, "0 to 0.3 eV": 0.33, "0 to 1.5 eV": 0.066}, "shares_at_the_fermi_level_percent": {"O 2p": 90, "La 4f": 2, "Ba 5d": 1, "the rest": 6}, "states_at_the_fermi_level_per_eV_per_atom_of_its_element": {"Ba 5d": 0.049, "La 5d": 0.027, "La 4f": 0.12, "Zr 4d": 0.018, "O 2p": 1.0}}, "ground_state": {"method": "r²SCAN", "program": "our DFT code", "energy_above_hull_meV_per_atom": 127, "magnetic_order": "ferromagnetic"}, "notes_on_the_results": {"notes": ["Within 1.5 eV of the Fermi level the density of states, per eV and atom and averaged over about 0.1 eV, is highest (1.59) at −0.55 eV. It stays above half of that from −2.83 to −0.18 eV, which reaches beyond those 1.5 eV. Within 1.5 eV of the Fermi level it is lowest (0.000) at the upper end of that range.", "The remaining notes are on the crystal's structure and ground state.", "The crystal's carriers and moments are those of holes in its anions' p bands. A functional without exact exchange spreads such holes too far, and so can a hybrid on the same symmetric structure. A real crystal would probably trap them, on single anions or in bonds between two, and not be a magnetic metal."]}, "run_times": {"this_property": ["Our DFT code, r²SCAN single point with density of states, 2 runs (10 atoms, 8×8×8 k-mesh, 15×15×15 k-mesh for the density of states, spin-polarised): 1.9 min each on 16 vCPUs (AMD EPYC).", "Of these, the runs added for the analysis of the shells (methods run: r²SCAN) used 31 vCPU-minutes.", "Of these, the runs added for the analysis of the Fermi level (methods run: r²SCAN) used 30 vCPU-minutes.", "A calculation may also rest on runs that weren't added for it."]}}